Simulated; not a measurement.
{"formula": "Cs2Mg3Br8", "space_group": "C2/m", "property": "relaxed structure and formation energy", "method": {"name": "r²SCAN+rVV10", "program": "dft"}, "notes": ["A learned potential took the relaxation's first steps, and DFT finished it. No distortion of lower symmetry was looked for, except any that an order of spins or orbitals brings, so the crystal may be unstable against one.", "The hull is built from a list of measured and predicted phases of these elements, in the same method. Most of those were relaxed by a learned potential and then loosely by DFT, which in a few left the potential's cell as it was.", "A label such as Mg1 counts that element's sites, in the structure's order.", "The formation energy is relative to bcc Cs, hcp Mg and solid Br₂.", "Our list of phases has no other structure of this formula, so none was compared.", "The gap of a halide in r²SCAN+rVV10 is typically 25 to 35% too narrow, by our tests."], "values": {"formation_energy_eV_per_atom": -1.792, "energy_above_hull_meV_per_atom": 70, "cohesive_energy_eV_per_atom": 3.24, "band_gap_eV": 4.36, "gap_is_direct": false, "least_direct_gap_eV": 4.44, "density_g_per_cm3": 3.62, "volume_Å3_per_atom": 34.49, "magnetic_order": "none", "dimensions_of_bonding": 3, "is_polar": false, "nearest_neighbours_Å": {"Mg–Br": 2.64, "Cs–Br": 3.49}, "neighbours": {"Cs": "6 Br at 3.49 to 3.61 Å [distorted CsBr₆ trigonal prism]", "Mg1": "6 Br (4 at 2.64 and 2 at 2.71 Å) [MgBr₆ octahedron, angles 85 to 95°]", "Mg2": "6 Br (2 at 2.64, 2 at 2.66 and 2 at 2.80 Å) [MgBr₆ octahedron, angles 83 to 96°]", "Br1": "3 Mg (1 at 2.71 and 2 at 2.80 Å) and 1 Cs at 3.53 Å", "Br2": "2 Mg at 2.64 Å (92° apart) and 1 Cs at 3.49 Å", "Br3": "2 Mg at 2.64 and 2.66 Å (98° apart) and 2 Cs at 3.51 and 3.61 Å"}, "shortest_distances_of_other_pairs_Å": {"Mg–Mg": 3.79}, "lowest_mixture_of_other_formulas": [{"formula": "CsMgBr3", "space_group": "P6_3/mmc", "share_of_atoms": 0.769, "formation_energy_eV_per_atom": -1.908, "structure_is_from": "the Materials Project"}, {"formula": "MgBr2", "space_group": "P-3m1", "share_of_atoms": 0.231, "formation_energy_eV_per_atom": -1.71, "structure_is_from": "the Materials Project"}], "energy_above_that_mixture_meV_per_atom": 70}, "structure": {"cell": {"a": 17.195, "b": 7.918, "c": 6.865, "beta": 106.37}, "sites": [["Cs", "4i", 0.2589, 0, 0.8299], ["Mg", "2a", 0, 0, 0], ["Mg", "4h", 0, 0.2607, 0.5], ["Br", "4i", 0.0905, 0, 0.3932], ["Br", "4i", 0.4013, 0, 0.5547], ["Br", "8j", 0.0867, 0.2363, 0.8859]], "relaxed_in": "r²SCAN+rVV10", "before_relaxation": {"source": "a calculated one from the Alexandria database", "space_group": "C2/m", "cell": {"a": 17.409, "b": 8.139, "c": 7.033, "beta": 106.81}, "sites": [["Cs", "4i", 0.2626, 0, 0.8263], ["Mg", "2a", 0, 0, 0], ["Mg", "4h", 0, 0.2601, 0.5], ["Br", "4i", 0.0896, 0, 0.3931], ["Br", "4i", 0.402, 0, 0.5464], ["Br", "8j", 0.087, 0.2301, 0.8825]]}}, "notes_on_the_results": {"notes": ["Through its 6 Br, each Mg shares edges with 4 Mg. That count leaves out Cs.", "No moments survive from a start with parallel spins.", "The band gap is indirect, from the zone-boundary point k = (1, 0, −0.5) to Γ. The least direct gap lies at Γ. Here k is in the reciprocal axes of the conventional cell."], "on_the_method": {"known_error": "On compounds with a large volume per atom in our tests, it missed measured formation enthalpies by 0.06 eV per atom and volumes by 1.7% on average. Its competing phases and elements may have used any of our builds. Put on one zero, their energies agreed within 0.13 meV per atom in nine of ten, but about one magnetic run in fifty ended in another state."}}, "run_times": {"relaxation_and_ground_state": ["The learned potential PET-MAD, first guess at the structure, which DFT may not use (13 atoms): 11 s on 4 vCPUs (Intel Xeon).", "r²SCAN+rVV10 single point (13 atoms, 24 k-points, spin-polarised): 24 s on 4 vCPUs (Intel Xeon).", "r²SCAN+rVV10 single point (13 atoms, 84 k-points): 9 s on 16 vCPUs (Intel Xeon).", "r²SCAN+rVV10 relaxation (13 atoms, 24 k-points, 5 steps): 9 s on 16 vCPUs (Intel Xeon).", "r²SCAN+rVV10 single point with band energies, 2 runs (13 atoms, 24 k-points): 6 s (bands at 21 k-points) and 10 s (bands at 65 k-points) on 16 vCPUs (Intel Xeon).", "Together these used 11 vCPU-minutes."]}}